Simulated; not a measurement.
{"series": "WBr5* + H* → WBr4* + HBr*, on the clean faces of conductors", "what_changes": "the face", "about": "These values are gathered from the members' own records, and the series may have further members that aren't given here. A pair of members is compared in the methods that have both. The methods disagree on it if two put it in opposite orders, each by more than any stated margin, and it's otherwise too close to tell if one is within that margin. Signs are counted likewise. A percentage is null where the mean size is within the margin. Agreement between methods doesn't show that they're right.", "quantities": [{"quantity": "the reaction's energy, in eV", "methods_and_checks": ["Plane-wave PAW DFT. rev-vdW-DF2 made the structures and vibrations, from starts that learned potentials proposed, and r²SCAN+rVV10, optB88-vdW and RPBE are single points on those structures. optB88-vdW is close kin to rev-vdW-DF2, so their agreement shows little, and RPBE has no dispersion, so it binds large fragments too weakly. A star marks what is adsorbed. Each fragment is alone in its cell on a clean face, where a film that grows is crowded and rough. Energies are electronic, with no zero-point energy unless they say so. Against 9 binding energies of H, O and small molecules on Ru, Rh and Ir, derived from measurements, the mean absolute error was 0.33 eV (29% of the mean size) in rev-vdW-DF2, 0.49 (43%) in r²SCAN+rVV10, 0.33 (29%) in optB88-vdW and 0.29 (25%) in RPBE. In rev-vdW-DF2, all of them were too strong. RPBE's error is mostly that of NH₃ and two alkanes, which it binds too weakly or not at all. In rev-vdW-DF2, 7 differences between them of over 0.2 eV (0.61 on average) were 25% off, and 100% had the right sign. So rev-vdW-DF2 missed our pass mark (0.2 eV and 25%, with differences under 50% off and 85% right in sign). Trends between faces are barely tested. No measured case had a halogen, a precursor or a large ligand, or was on Mo or a compound. In all 26 whole reactions that were checked against tabulated enthalpies (of metal halides, carbonyls and RuO₄), all four methods put the way from the gaseous precursor to the film too far uphill, by a mean 1.6 to 1.9 eV a molecule (47% to 57% of the mean size). Their spread doesn't show this error, and how it's shared among the steps is unknown."], "members": [{"member": "W(110)", "rev-vdW-DF2": 1.37, "r²SCAN+rVV10": 1.55, "optB88-vdW": 1.34, "RPBE": 1.33}, {"member": "tetragonal WSi₂(112)", "note": "WBr4* moves distant atoms of the slab by up to 0.45 Å, so its energy may include a change of the face itself.", "rev-vdW-DF2": 1.24, "r²SCAN+rVV10": 1.66, "optB88-vdW": 1.27, "RPBE": 1.25}], "agreement": {"margin": 0.05, "all methods but RPBE": {"on_each_member's_sign": {"agree": 2, "disagree": 0}, "on_each_pair's_order": {"agree": 0, "disagree": 1}}, "all methods": {"on_each_member's_sign": {"agree": 2, "disagree": 0}, "on_each_pair's_order": {"agree": 0, "disagree": 1}}, "r²SCAN+rVV10 against rev-vdW-DF2": {"on_each_member's_sign": {"agree": 2, "disagree": 0}, "on_each_pair's_order": {"agree": 0, "disagree": 1}, "mean_difference": 0.3, "mean_absolute_difference_as_percent_of_the_mean_size": 23.0, "mean_absolute_difference_in_changes_between_members_as_percent_of_their_mean_size": 184.6}, "optB88-vdW against rev-vdW-DF2": {"on_each_member's_sign": {"agree": 2, "disagree": 0}, "on_each_pair's_order": {"agree": 1, "disagree": 0}, "mean_difference": 0.0, "mean_absolute_difference_as_percent_of_the_mean_size": 2.3, "mean_absolute_difference_in_changes_between_members_as_percent_of_their_mean_size": 46.2}, "RPBE against rev-vdW-DF2": {"on_each_member's_sign": {"agree": 2, "disagree": 0}, "on_each_pair's_order": {"agree": 1, "disagree": 0}, "mean_difference": -0.015, "mean_absolute_difference_as_percent_of_the_mean_size": 1.9, "mean_absolute_difference_in_changes_between_members_as_percent_of_their_mean_size": 38.5}}}]}